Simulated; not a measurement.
{"formula": "GaSb", "space_group": "F-43m", "property": "relaxed structure and ground state", "method": {"name": "rev-vdW-DF2", "program": "VASP 6.6.1", "in_general": "The crystal is relaxed with density functional theory in VASP, a plane-wave PAW code, using rev-vdW-DF2, a nonlocal van der Waals functional, with spin. DFT starts from a learned potential's guess (PET-MAD or PET-OMat) where that lies near the starting structure, and from the starting structure too where the guess goes far. A few collinear magnetic orders are tried wherever a moment survives, and the relaxation keeps the starting symmetry unless such an order lowers it. All this is at 0 K, for perfectly ordered crystals, without zero-point energy, spin–orbit coupling or a Hubbard U. VASP gives the energies, forces and stresses, and our own optimiser moves the atoms and the cell, with the stress corrected for the finite cutoff."}, "values": {"volume_Å3_per_atom": 29.48, "density_g_per_cm3": 5.39, "formation_energy_eV_per_atom": -0.133, "band_gap_eV": 0.0, "magnetic_order": "none"}, "structure": {"cell": {"a": 6.178}, "sites": [["Ga", "4a", 0, 0, 0], ["Sb", "4c", 0.25, 0.25, 0.25]], "relaxed_in": "rev-vdW-DF2", "starting_structure": "a calculated one from the Materials Project", "before_relaxation": {"space_group": "F-43m", "cell": {"a": 6.137}, "sites": [["Ga", "4a", 0, 0, 0], ["Sb", "4c", 0.25, 0.25, 0.25]]}}, "notes_on_the_results": {"notes": ["Relaxed GaSb: space group F-43m, 2 atoms in the primitive cell, 29.48 Å³ per atom, 5.39 g/cm³", "Neighbours: Ga has 4 Sb at 2.68 Å [tetrahedron]. Sb has 4 Ga at 2.68 Å [tetrahedron].", "Formation energy: −0.133 eV per atom, from α-Ga (space group Cmce) and rhombohedral Sb (space group R-3m).", "Magnetism: no moments survive from a start with parallel spins.", "Band gap (rev-vdW-DF2): none, or under 0.05 eV, as the valence and conduction bands touch or nearly do. The density of states at the Fermi level, averaged over about 0.1 eV, is under 0.02 per eV per atom."]}, "run_times": {"this_calculation": ["VASP, rev-vdW-DF2 single point (2 atoms, 5×5×5 k-mesh, spin-polarised, light settings): 10 s on 16 vCPUs (AMD EPYC).", "The learned potential PET-OMat, finite-difference Hessian to precondition DFT's relaxation, 2 runs (2 atoms): 8 to 10 s each on 4 vCPUs (AMD EPYC).", "VASP, rev-vdW-DF2 relaxation, 2 runs (2 atoms, 3 steps): 43 s (9×9×9 k-mesh) and 58 s (12×12×12 k-mesh) on 16 vCPUs (AMD EPYC).", "VASP, rev-vdW-DF2 single point with band energies (2 atoms, 9×9×9 k-mesh, bands at 320 k-points): 41 s on 16 vCPUs (AMD EPYC).", "Together these used 42 vCPU-minutes."]}}